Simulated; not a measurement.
{"property": "capture of carriers at a defect's level", "host": "α-Al₂O₃", "formula": "Al2O3", "space_group": "R-3c", "defect": "Mn on a site of Al", "symbol": "Mn_Al", "level": "(0/-1)", "series": ["Capture at the levels of Mn_Al in α-Al₂O₃", "Capture at the (0/-1) level of Mn_Al in α-Al₂O₃, alone and with a neighbouring defect", "Capture at the (0/-1) level of defects on a site of Al in α-Al₂O₃", "Capture at the (0/-1) level of Mn on a cation's site, in several hosts"], "method": "Every value is calculated by DFT, and not measured, in our plane-wave PAW DFT code. Each is under its method's name: the screened hybrid HSE06; DD-r²SCAN, which is r²SCAN with a share of 1/ε∞ = 0.322 of unscreened exact exchange; the middle-range hybrid HISS; or plain r²SCAN, whose gap is too narrow. The cell has 190 sites, on r²SCAN's lattice, with one mean-value k-point and smooth cutoffs centred on 510 eV (HSE06 and HISS) and 540 eV (DD-r²SCAN and r²SCAN). Each charge's start came from a search of many sites, shapes and spins in r²SCAN and HSE06. HSE06 relaxed those starts. To find two states that a downhill path joins, one charge's structure is then given the other charge and relaxed. Each method relaxed both states at those spins, and followed each along the line through the minima, with closed shells kept unpolarised. Lower electronic states were searched for at both minima's structures, and not at the other points. The points take a looser SCF tolerance than the default, which moved a test's energy by under 0.2 meV. Where the carrier leaves its orbital on the defect, the difference of the two curves is extended as a straight line. Levels have Kumagai and Oba's correction (Phys. Rev. B 89, 195205), and count from that method's own band edges. The ions beyond the cell are added, as a second vibration that a point charge displaces, to the relaxation energies, Huang–Rhys factors, light, barriers and cross-sections. Cross-sections follow Alkauskas, Yan and Van de Walle (Phys. Rev. B 90, 075202), on each method's anharmonic curves. All take HSE06's electron–phonon coupling with the bands within 26 meV of the edge, uncorrected for the cell's charge, and a point charge's Sommerfeld factor at HSE06's harmonic mean mass. That analysis is by our own code. There is no spin–orbit coupling, dispersion term, vibrational entropy or narrowing of the gap by vibrations.", "lab_check": {"result": "This kind missed most of the marks that were set before it was compared with measurements. Only its levels passed. The figures are HSE06's, mostly for Si, Ge and GaN, and no gate oxide or silicon nitride was checked.", "levels": "Passed in HSE06 and DD-r²SCAN, and missed in the other two. 55 of 57 were found, and missed by 0.13 eV on average (10% of the gap), and by up to 0.67. DD-r²SCAN's missed by 0.13, HISS's by 0.18 and r²SCAN's by 0.28. Differences within a host missed by 0.14 eV, which is 90% of their mean size, though those over 0.2 eV had the right sign in 93% of pairs. The only three in oxides (Ga₂O₃ and ZnO) were all about 0.4 eV too shallow (34 to 71% of their depth). HSE06's gaps of GaN and AlN are 8% too narrow, and the other hybrids' 5 to 16% too wide. Oxides' gaps may be further off.", "relaxation_energies": "Missed. 20 were too large by 0.17 eV on average (53% of the measured mean), as an offset and not a factor, and the other hybrids' were larger still. In GaN about 0.07 eV of that comes from how the measured ones are defined. Changes within a host were good to 28%, and those over 0.1 eV had the right sign in 96% of pairs. Ten phonon energies were 37% too low, largely as they leave out the ions beyond the cell.", "light": "Missed. All 16 energies were too low, by 0.45 eV on average (17%; DD-r²SCAN's missed by 12% and HISS's by 11%) and by up to 1.3 in ZnO, though changes over 0.2 eV within a host all had the right sign. Ten widths in GaN were within 11% on average, but their order was unreliable.", "cross_sections": "Missed badly. 30 of 44 got a value. The 16 that release under three times their relaxation energy were off by a median factor of 10, and by up to 10⁵. The other 14 were off by a median factor of about 6,000, and by up to 10¹⁰ or more, nearly all too low, as were all 7 at attractive centres.", "barriers": "Missed. The cross-sections' own had a value for only 11, which missed by 0.02 eV on average, or as much as their size. Of the 16 classical barriers on the curves, 8 were under 0.1 eV, and the rest were 0.12 to 2.3 eV. So a high barrier or a small cross-section here doesn't show that the real capture is slow."}, "known_error": "A random sample, of 69 levels of 25 defects, was repeated in HSE06 in a cell about twice as large, at one k-point. In gaps over 2 eV the levels moved by 0.3% of the gap on average, the relaxation energies by 1.5% of their mean and the barriers by 5% of theirs. In narrower gaps those were 1.3%, 7% and 27%, the last mostly in a few cases. Cross-sections typically moved under twofold, but at worst by over 10⁵ (in Ge). By the later, fuller set of those repeats, about one in nine distances between the minima, and one in seven Huang–Rhys factors, moved by 10% or more. Searching 26 crossings in all coordinates changed their barriers by about 20% of their mean, and lowered 5 by over 0.1 eV. In a small cell, VASP's HSE06 repeated 172 sums of the two relaxation energies to 0.3% of their mean in the wider gaps, and to 0.5% in the narrower. In one more it ended in another electronic state, and was 55% higher. A barrier that rests on an extended curve is rough. Searching 47 defects again, with three times the random moves, found a state that was over 0.1 eV lower at 5 of their 154 stable charges (3%), all in oxides.", "definitions": "Q is the mass-weighted distance along the straight line from the higher charge's minimum (x = 0) to the lower's (x = 1). A charge's relaxation energy is its energy at the other's structure above its own minimum. Its phonon energy is from the cell's curvature along Q about that minimum, and its Huang–Rhys factor counts the phonons in its relaxation. A barrier on the curves is the least classical energy at which the two states meet, with the carrier at its band's edge. Tunnelling or a crossing off the line can make a real activation energy far lower, and a repulsive centre's field adds to it. Marcus's is (released − λ)²/4λ, for the mean relaxation energy λ, where the two are within twofold. A capture is inverted if it releases more than the final charge's relaxation energy. Light's energies are vertical ones, between the level and that band's edge. They're given where they lie in the gap and both charges keep the carrier on the defect, and don't show that it glows. A width is at half height, for a Gaussian. It takes one vibration along the line for all those in the cell, and so is narrower than they would give wherever soft and stiff ones both take part. A cross-section is for direct capture by many phonons alone, into one final structure, and is the coefficient over √(3kT/m), with the density-of-states mass. It leaves out capture through excited or hydrogen-like states, other vibrations, Auger capture and light, so a real one can be far larger. The carrier is taken to be in its band, though many oxides trap holes by themselves. A host's atom between the sites, with an empty site beside it, has sometimes just swung aside by about 1 Å, with its bonds whole. A small v is a vacancy.", "notes_with_values_in_HSE06_unless_they_name_another_method": ["Some of these results are doubtful; see the notes after them."], "band_gap_eV": {"HSE06": 8.11, "DD-r²SCAN": 10.15, "HISS": 9.45, "r²SCAN": 7.15}, "level_above_valence_band_eV": {"HSE06": 3.86, "DD-r²SCAN": 4.55, "HISS": 4.23, "r²SCAN": 3.42}, "distance_between_the_minima_u½Å": {"HSE06": 2.0, "DD-r²SCAN": 1.96, "HISS": 2.04, "r²SCAN": 1.93}, "longest_move_of_an_atom_Å": {"HSE06": 0.17, "DD-r²SCAN": 0.2, "HISS": 0.18, "r²SCAN": 0.19}, "part_of_each_relaxation_energy_from_ions_beyond_the_cell_eV": 0.39, "states": [{"charge": 0, "net_spin_μB": 4, "structure_in_HSE06": "One Mn lies on a 6-fold site of Al, with 6 O at 1.90 to 2.12 Å.", "relaxation_energy_eV": {"HSE06": 1.6, "DD-r²SCAN": 1.7, "HISS": 1.73, "r²SCAN": 1.49}, "phonon_energy_meV": {"HSE06": 54, "DD-r²SCAN": 57, "HISS": 56, "r²SCAN": 54}, "Huang_Rhys_factor": {"HSE06": 26.0, "DD-r²SCAN": 26.0, "HISS": 27.0, "r²SCAN": 24.0}}, {"charge": -1, "net_spin_μB": 5, "structure_in_HSE06": "One Mn lies on a 6-fold site of Al, with 6 O at 1.99 to 2.21 Å.", "relaxation_energy_eV": {"HSE06": 1.71, "DD-r²SCAN": 1.78, "HISS": 1.84, "r²SCAN": 1.58}, "phonon_energy_meV": {"HSE06": 50, "DD-r²SCAN": 53, "HISS": 52, "r²SCAN": 50}, "Huang_Rhys_factor": {"HSE06": 30.0, "DD-r²SCAN": 30.0, "HISS": 32.0, "r²SCAN": 27.0}}], "electron_capture": {"reaction": "Mn_Al(0) + e⁻ → Mn_Al(-1)", "centre": "neutral", "energy_released_eV": {"HSE06": 4.25, "DD-r²SCAN": 5.6, "HISS": 5.21, "r²SCAN": 3.73}, "Marcus's_barrier_eV": {"HSE06": 1.02, "DD-r²SCAN": 2.14, "HISS": 1.64, "r²SCAN": 0.79}, "emitted_light_eV": {"HSE06": 2.54, "DD-r²SCAN": 3.82, "HISS": 3.37, "r²SCAN": 2.15}, "its_width_at_0_K_eV": {"HSE06": 0.8, "DD-r²SCAN": 0.82, "HISS": 0.83, "r²SCAN": 0.77}, "absorbed_light_that_frees_the_carrier_eV": {"HSE06": 5.85, "DD-r²SCAN": 7.29, "HISS": 6.94, "r²SCAN": 5.21}, "doubts_on_the_cross_section": "The coupling along the line is very weak, as it is where symmetry forbids it, so other vibrations, or a band just past the edge, may carry the capture.", "direct_multiphonon_cross_section_at_300_K_cm²": {"HSE06": "under 1e-24", "DD-r²SCAN": "under 1e-24", "HISS": "under 1e-24", "r²SCAN": "under 1e-24"}, "in_HSE06": {"coupling_eV_per_u½Å": 0.0003, "coupling_taken_at": "Mn_Al(0)", "Sommerfeld_factor_at_300_K": 1.0}}, "hole_capture": {"reaction": "Mn_Al(-1) + h⁺ → Mn_Al(0)", "centre": "attractive", "energy_released_eV": {"HSE06": 3.86, "DD-r²SCAN": 4.55, "HISS": 4.23, "r²SCAN": 3.42}, "barrier_rests_on_an_extended_curve_in": "HSE06, DD-r²SCAN, HISS and r²SCAN", "Marcus's_barrier_eV": {"HSE06": 0.74, "DD-r²SCAN": 1.14, "HISS": 0.84, "r²SCAN": 0.58}, "emitted_light_eV": {"HSE06": 2.26, "DD-r²SCAN": 2.86, "HISS": 2.5, "r²SCAN": 1.94}, "its_width_at_0_K_eV": {"DD-r²SCAN": 0.76, "r²SCAN": 0.7}, "absorbed_light_that_frees_the_carrier_eV": {"HSE06": 5.57, "DD-r²SCAN": 6.33, "HISS": 6.07, "r²SCAN": 5.0}, "doubts_on_the_cross_section": "The coupling along the line is very weak, as it is where symmetry forbids it, so other vibrations, or a band just past the edge, may carry the capture. An attractive centre often captures much faster through its hydrogen-like states.", "direct_multiphonon_cross_section_at_300_K_cm²": {"HSE06": 5.9e-22, "DD-r²SCAN": "under 1e-24", "HISS": 9.6e-23, "r²SCAN": 3.7e-21}, "in_HSE06": {"coupling_eV_per_u½Å": 0.0026, "coupling_taken_at": "Mn_Al(0)", "Sommerfeld_factor_at_300_K": 15.0, "coefficient_at_300_K_cm³_per_s": 4.7e-15, "cross_section_cm²": {"150 K": 2.5e-22, "450 K": 2.9e-21}, "its_activation_energy_near_300_K_eV": 0.08}}, "agreement_between_methods": {"the_level_lies": {"in the gap's lower half": "HSE06, DD-r²SCAN, HISS and r²SCAN"}, "the_lower_barrier_on_the_curves_is": {"the hole's": "HSE06, DD-r²SCAN, HISS and r²SCAN"}, "the_electron's_capture_is": {"inverted": "HSE06, DD-r²SCAN, HISS and r²SCAN"}, "the_hole's_capture_is": {"inverted": "HSE06, DD-r²SCAN, HISS and r²SCAN"}, "range_of_λ_among_the_hybrids_as_percent_of_its_mean": 8}, "atoms_in_HSE06": {"orbital_that_takes_the_carrier": "By Löwdin's projections at x = 0.5 and one k-point, which can make like atoms differ, it has 59% on Mn1 (mostly d), 10% on O1 (mostly p), 10% on O2 (mostly p), 8% on O3 (mostly p) and 8% on O4 (mostly p), and 0% on the half of the atoms that is furthest from the defect.", "bonds_and_near_distances_that_change_most_Å_from_0_to_-1": ["O3–Mn1 1.981 → 2.212", "O4–Mn1 1.983 → 2.212", "O1–Al1 1.960 → 1.864", "O6–Mn1 2.120 → 2.212", "O1–Mn1 1.899 → 1.987", "O2–Mn1 1.900 → 1.987"], "columns": "atom | place at x = 0, in Å from the defect's middle | move to x = 1, in Å | moments at x = 0 and 1, in μB | Bader charges likewise", "nearest_atoms": ["Mn1 | 0.00 0.00 0.00 | 0.00 0.01 0.17 | 3.60 4.43 | 1.88 1.51", "O1 | -1.70 -0.10 0.85 | -0.16 -0.03 0.03 | 0.04 0.08 | -1.57 -1.67", "O2 | 0.74 1.53 0.84 | 0.07 0.14 0.03 | 0.04 0.08 | -1.57 -1.67", "O4 | 1.47 0.00 -1.33 | 0.06 -0.02 -0.09 | 0.02 0.05 | -1.60 -1.69", "O5 | 1.01 -1.49 0.88 | 0.03 -0.04 0.00 | 0.10 0.08 | -1.65 -1.67", "O6 | -0.74 1.36 -1.45 | 0.01 -0.01 0.03 | 0.08 0.05 | -1.67 -1.69", "Al1 | -2.38 -1.37 2.17 | -0.03 0.01 -0.02 | 0.00 0.01 | 2.59 2.59"]}, "curves_in_HSE06": {"columns": "x | Q in u½Å | the cell's energy in eV above its own minimum, of Mn_Al(0) | of Mn_Al(-1). Brackets mark a point that the curve leaves out, as one charge's electrons are changing their state there or before it, and a dash one that wasn't obtained.", "points": ["-1.23 | -2.47 | 2.624 | (7.233)", "-0.93 | -1.86 | 1.421 | 5.349", "-0.63 | -1.26 | 0.619 | 3.707", "-0.32 | -0.65 | 0.156 | 2.378", "0.00 | 0.00 | 0.000 | 1.316", "0.25 | 0.50 | 0.085 | 0.724", "0.50 | 1.00 | 0.327 | 0.315", "0.75 | 1.50 | 0.709 | 0.077", "1.00 | 2.00 | (1.203) | 0.000", "1.34 | 2.68 | (1.916) | 0.132", "1.72 | 3.44 | – | 0.589", "2.12 | 4.24 | – | 1.388", "2.55 | 5.11 | – | 2.587"]}, "host_crystal": {"primitive_cell_Å": ["-4.7596 0.0000 0.0000", "2.3798 -4.1219 0.0000", "-2.3798 1.3740 4.3321"], "supercell_matrix": [[-2, -3, -1], [0, 2, -1], [3, 0, -1]], "nearest_image_Å": 12.7, "means_over_directions_in_r²SCAN": {"optical_permittivity": 3.1, "static_permittivity": 10.1, "mean_longitudinal_optical_phonon_meV": 108}, "masses_of_one_band_and_valley_in_HSE06": {"electron": {"density_of_states": 0.38, "harmonic_mean": 0.38}, "hole": {"density_of_states": 2.1, "harmonic_mean": 0.9}}}, "notes_on_the_results": {"notes_with_values_in_HSE06_unless_they_name_another_method": ["In HSE06 and HISS the carrier changes its orbital on the defect between the minima. The curves keep to one orbital, so barriers beyond that change are less sure."]}, "run_times": ["HSE06 relaxation and search for lower electronic states in our DFT code, 3 runs (190 atoms): 27 to 46 s each on one H100.", "HSE06 in our DFT code: both charges' relaxations, the points of both curves, and the searches for lower electronic states (190 atoms): 209 s on one H100.", "HSE06 relaxation of the perfect supercell, and band edges in the primitive cell, in our DFT code (190 atoms): 22 s on one H200.", "HSE06 electron–phonon couplings with the band edges in our DFT code (190 atoms): 138 s on one H100.", "DD-r²SCAN in our DFT code: both charges' relaxations, the points of both curves, and the searches for lower electronic states (190 atoms): 303 s on one H100.", "DD-r²SCAN relaxation of the perfect supercell, and band edges in the primitive cell, in our DFT code (190 atoms): 14 s on one H200.", "HISS in our DFT code: both charges' relaxations, the points of both curves, and the searches for lower electronic states (190 atoms): 251 s on one H100.", "HISS relaxation of the perfect supercell, and band edges in the primitive cell, in our DFT code (190 atoms): 28 s on one H200.", "r²SCAN in our DFT code: both charges' relaxations, the points of both curves, and the searches for lower electronic states (190 atoms): 1,065 s on 32 vCPUs (AMD EPYC 9755).", "r²SCAN relaxation of the perfect supercell, and band edges in the primitive cell, in our DFT code (190 atoms): 12 s on 32 vCPUs (AMD EPYC)."]}